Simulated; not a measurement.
{"formula": "LuNiH4", "space_group": "Cmcm", "property": "orbital make-up of the electronic states", "method": {"name": "r²SCAN, with Löwdin's projections of the states", "program": "our DFT code", "known_error": "In our tests on 61 crystals, our DFT code and VASP agreed within 0.05 eV on a centre and 1 point on a share nine times in ten, but another choice of orbitals often changes a share by 10 to 60% of itself, and typically moves a centre by 0.1 eV, or by 0.3 for an early metal's d and 0.7 for a metal's p."}, "notes": ["Our DFT code projects the states on free atoms' orbitals, made orthogonal by Löwdin's method, and our own script averages over energy, so counts and shares are approximate.", "A shell's centre is the mean energy of the middle 80% of its filled states, over all its element's atoms, and its marks are the means around their 10% and 90% points. Its count includes its share of the bonds, so a formally empty shell has one too.", "Energies are from the Fermi level, and states are counted down to −12 eV, or −17 for Lu 5d. A shell may have gaps between its marks, so its centre is a mean and needn't be a level. Weight in a distant band can pull a mark far out, and the centre too.", "Densities of states are of both spins, and are converged to about 5%, except beside narrow peaks and in dips. Those at the Fermi level are averaged over about 0.1 eV, so beside a steep edge they take in its tail.", "The rest of the states lies in shells that aren't named, such as most elements' outer s, or in no orbital, as between the atoms. Most metals' empty p shells aren't projected on, so their neighbours' counts and shares take in part of that weight.", "The d shell of Lu is wide enough to take in part of the neighbours' states, so its weight in the filled states and at the Fermi level can be too high.", "r²SCAN puts Lu's filled 4f levels too high, so their centre is too shallow.", "These states are calculated without spin–orbit coupling, which would split Lu 4f."], "structure": {"cell": {"a": 3.527, "b": 11.294, "c": 4.615}, "sites": [["Lu", "4c", 0, 0.3658, 0.25], ["Ni", "4c", 0, 0.0961, 0.25], ["H", "4a", 0, 0, 0], ["H", "4c", 0, 0.5855, 0.25], ["H", "8f", 0, 0.1935, 0.506]], "relaxed_in": "r²SCAN", "starting_structure": "a calculated one from the Alexandria database"}, "values": {"filled_shells": {"Lu 5d": {"electrons_per_atom": 2.2, "centre_eV": -4.93, "lower_mark_eV": -8.3, "upper_mark_eV": -0.8}, "Lu 4f": {"electrons_per_atom": 14.0, "centre_eV": -5.74, "lower_mark_eV": -6.0, "upper_mark_eV": -5.6}, "Ni 3d": {"electrons_per_atom": 8.9, "centre_eV": -2.74, "lower_mark_eV": -5.5, "upper_mark_eV": -1.1}, "H 1s": {"electrons_per_atom": 1.2, "centre_eV": -6.71, "lower_mark_eV": -9.5, "upper_mark_eV": -3.9}}, "states_at_the_fermi_level_per_eV_per_atom": 0.13, "mean_states_per_eV_per_atom_in_ranges_from_the_fermi_level": {"−1.5 to 0 eV": 0.26, "−0.3 to 0 eV": 0.12, "0 to 0.3 eV": 0.14, "0 to 1.5 eV": 0.11}, "shares_at_the_fermi_level_percent": {"Ni 3d": 42, "Lu 5d": 41, "H 1s": 12, "the rest": 5}, "states_at_the_fermi_level_per_eV_per_atom_of_its_element": {"Lu 5d": 0.32, "Lu 4f": 0.001, "Ni 3d": 0.33, "H 1s": 0.023}}, "ground_state": {"method": "r²SCAN", "program": "our DFT code", "energy_above_hull_meV_per_atom": 0, "magnetic_order": "none"}, "notes_on_the_results": {"notes": ["Within 1.5 eV of the Fermi level the density of states, per eV and atom and averaged over about 0.1 eV, is highest (0.59) at −1.30 eV. It stays above half of that from −1.43 to −1.07 eV. Within 1.5 eV of the Fermi level it is lowest (0.069) at +1.35 eV.", "The remaining notes are on the crystal's structure and ground state.", "The crystal's relaxation began in space group P2_1/m with 12 atoms in the primitive cell, and ended within 0.03 Å of the higher symmetry of space group Cmcm."]}, "run_times": {"this_property": ["Our DFT code, r²SCAN single point with density of states (12 atoms, 616 k-points, 3,360-point k-mesh for the density of states): 53 s on 16 vCPUs (Intel Xeon)."]}}